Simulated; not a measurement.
{"formula": "Ag9Zn2Ga", "space_group": "P4/mmm", "property": "optical response and colour of a metal", "method": {"name": "r²SCAN", "program": "dft", "known_error": "In our tests on 21 metals, its reflectance near 633 nm missed the measured one by 4 percentage points in the median, but by 19 to 28 in copper, TiN and AuAl₂, and in an earlier test by 38 in VN."}, "notes": ["The spectrum is that of independent particles, without local fields or spin–orbit coupling. The free electrons' damping isn't calculated, but taken as 0.1 eV. The transitions between bands are smeared by 0.1 eV, and their lifetimes, which would smooth peaks and dips, are left out.", "A reflectance is a flat surface's at normal incidence, and the colour is that of its mirror reflection in daylight. They and ε are means over polarisations. The film is free-standing and has that mean ε, and the sunlight is AM1.5G. The sphere is far smaller than the wavelength, and a value for a range is a mean over photon energy.", "r²SCAN puts the filled d bands of Ag too high, so any transitions from them begin too low, in a true metal by some tenths of an eV.", "The lowest plasmon is taken as the first energy at which ε₁ rises through zero with an ε₂ under 2, or under 5 if that zero is sharp."], "values": {"unscreened_plasma_energy_of_free_electrons_eV": 7.81, "least_unscreened_plasma_energy_over_polarisations_eV": 7.56, "polarisation_of_plasmon_and_onset": "none, as they are those of the mean ε", "lowest_plasmon_eV": null, "interband_onset_eV": null, "reflectance_percent": {"450 nm": 81, "550 nm": 84, "633 nm": 86, "650 nm": 87}, "permittivity_at_633_nm": {"ε1": -20, "ε2": 7.3}, "interband_ε2": {"0.5 eV": 91, "0.75 eV": 34, "1 eV": 17, "1.25 eV": 11, "1.5 eV": 9.0, "2 eV": 6.1, "3 eV": 2.4, "5 eV": 4.0}, "plasmonic_quality_−ε1/ε2_at_633_nm": 2.7, "colour_CIELAB": {"L*": 94, "a*": 0, "b*": 3, "C*": 3}, "sunlight_absorbed_by_an_opaque_piece_percent": 14, "daylight_through_a_10_nm_film_percent": 39, "width_of_hyperbolic_range_eV": 0.0, "absorption_of_a_small_sphere_in_water_um2_per_um3": {"400 to 700 nm": 28, "700 to 1350 nm": 1.3}, "mean_interband_ε2_from_800_to_2500_nm": 26}, "structure": {"cell": {"a": 4.051, "c": 12.15}, "sites": [["Ag", "1a", 0, 0, 0], ["Ag", "2e", 0, 0.5, 0.5], ["Ag", "2g", 0, 0, 0.3345], ["Ag", "4i", 0, 0.5, 0.169], ["Zn", "2h", 0.5, 0.5, 0.3348], ["Ga", "1c", 0.5, 0.5, 0]], "relaxed_in": "r²SCAN", "starting_structure": "a calculated one from the Alexandria database"}, "ground_state": {"method": "r²SCAN", "program": "dft", "energy_above_hull_meV_per_atom": 26, "magnetic_order": "none"}, "notes_on_the_results": {"notes": ["The free electrons' plasma energy is 7.81 eV (7.9 across c and 7.6 along c). The mean ε₁ first rises through zero at 7.48 eV, but with an ε₂ of 2.3 that is too damped to count as a plasmon. With such a loss a zero counts only if its width is under a fifth of its energy, and this one's width is more than that energy. The mean ε has no plasmon up to 23 eV.", "Up to 8 eV, the mean ε₂ of the transitions between bands has a local peak of 6.3 at 3.6 eV. It is already over 1 at 0.3 eV, the lowest energy that is looked at, so no onset is given.", "Between 0.5 and 5 eV, a small sphere of it in water absorbs with its most prominent peak at 3.10 eV, where its cross-section for each volume is 117 μm² per μm³ and ε is −3.7 + 2.8i. The sphere's plasmon needs ε₁ near −3.5 and a small ε₂.", "From 7.43 eV to 7.50 eV, ε₁ is negative for one polarisation and positive for another. But to count as hyperbolic it has to be larger in size than ε₂ in both, and no such range is 0.05 eV wide. Within that stretch it comes nearest at 7.46 eV, where ε is −0.03 + 2.3i across c and 0.02 + 2.3i along c."]}, "run_times": {"this_property": ["r²SCAN single point with independent-particle optics (12 atoms, 288 k-points, 168 bands, k·p interpolation between the k-points): 2.6 min on 4 vCPUs (AMD EPYC)."]}}